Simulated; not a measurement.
{"formula": "Zr5Ga2Sb", "space_group": "I4/mcm", "property": "Bader charges", "method": {"name": "r²SCAN, with Bader's analysis of the density", "program": "our DFT code", "known_error": "In our tests on over 100 crystals, our DFT code's and VASP's mean charges of an element differed by 0.01 e in the median, and by about 0.3 e at most, in perchlorates, where our DFT code's match a calculation with all the electrons."}, "notes": ["A Bader charge is not an oxidation state: in a salt it's usually smaller, and in an alloy it also counts how the atoms share the space.", "Our own script averages the atoms' charges, and gives any maximum of the density on a bond between two like atoms of a non-metal or metalloid to those atoms.", "Electrons between the atoms, as in an electride, count as an atom's unless the density has a maximum there.", "The values leave out spin–orbit coupling."], "structure": {"cell": {"a": 7.268, "c": 12.63}, "sites": [["Zr", "4c", 0, 0, 0], ["Zr", "16l", 0.1604, 0.6604, 0.1485], ["Ga", "8h", 0.3653, 0.8653, 0], ["Sb", "4a", 0, 0, 0.25]], "relaxed_in": "r²SCAN", "starting_structure": "a calculated one from the Alexandria database"}, "values": {"mean_charges_e": {"Zr": 1.0, "Ga": -1.56, "Sb": -1.87}, "mean_basin_volumes_Å3": {"Zr": 18.1, "Ga": 22.7, "Sb": 31.1}}, "ground_state": {"method": "r²SCAN", "program": "our DFT code", "energy_above_hull_meV_per_atom": 25, "magnetic_order": "none"}, "run_times": {"this_property": ["Our DFT code, r²SCAN single point with Bader charges (16 atoms, 256 k-points): 51 s on 4 vCPUs (AMD EPYC)."]}}